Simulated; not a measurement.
{"defect": "interstitial C", "place": "2.0 Å into the amorphous Al₂O₃ from interface 2, amorphous InGaZn₄O₇ over amorphous Al₂O₃", "stack": "amorphous Al₂O₃ on amorphous InGaZn₄O₇", "series": ["interstitial C in a stack of amorphous Al₂O₃ on amorphous InGaZn₄O₇, by its depth at interface 2, amorphous InGaZn₄O₇ over amorphous Al₂O₃"], "model": "The clean cell has 273 atoms and is 11.0 × 11.0 Å in the plane. It repeats 14 Å of amorphous InGaZn₄O₇ and 11 Å of amorphous Al₂O₃, with no vacuum. The periodic stack has 14 Å of amorphous InGaZn₄O₇ and 11 Å of amorphous Al₂O₃, with two abrupt interfaces and no hydrogen. Both glasses were melted and quenched together, with walls to keep their cations from mixing, on the learned potential NEP89, and then annealed on the learned potential PET-MAD, while a restraint kept the layers from polarising along the normal. This one was chosen from 10 that r²SCAN relaxed, by their energies, gaps, built-in fields and odd coordinations. r²SCAN aged it by keeping whichever of 490 local disturbances lowered it, and relaxed its atoms and its period at a fixed area. The disorder of so small a cell leaves a built-in field of about 0.6 V/nm in the amorphous Al₂O₃, in r²SCAN. It is one model of many possible local structures.", "method": "Plane-wave PAW DFT in our DFT code, with waves that fade out about a cutoff of 510 eV and end at 561, the one k-point (¼, ¼, ¼) and 0.01 eV of Gaussian smearing. The meta-GGA r²SCAN and the screened hybrid HSE06 each relaxed all the atoms, at a fixed lattice. The learned potential PET-MAD, which knows no charge, relaxed 78 starts near this site and proposed 32 forms. Rough neutral single points, and then the relaxed states' orbitals, suggested which charges could be stable with the Fermi level between about -0.2 and 4.1 eV on HSE06's scale below. No charge past ±4 was tried, nor past ±2 in a cell that differs from the clean one only by an O atom or an added H. r²SCAN relaxed the likeliest forms, and some that were built by rule, with the charge +2, +1, 0 or −1. In each charge that it held, it also relaxed any new form among the lowest two that another learned potential found from those forms and 32 or more distortions. That search had two rounds, whose starts and forms are counted together, repeats included. The second had more and other distortions, and handed up to twice as many forms to r²SCAN. HSE06 relaxed the lowest of them and further starts, with the charge +2, +1 or 0. Each charge's lowest state was then solved again, in every functional, with a free spin and a search for lower electronic states. A charge counts only if it stays at the defect. Its periodic images are removed by this study's own solution of Komsa and Pasquarello's model, with a Gaussian charge and a fitted dipole between layers of calculated permittivity, lined up at the far atoms. As a check, HSE06 relaxed each state again in a cell of twice the area, without that search. A layer's band edges are calculated apart, in the same functional on a k-mesh, and lined up by the potential at its inner atoms. They are the bulk material's, and lack a thin layer's confinement, though a monolayer's are those of the lone sheet. A crystal's have r²SCAN's shift from spin–orbit coupling, which nothing else has, and a glass's lie in the tails of its bands. No energy has vibrations or temperature.", "known_errors": "Against 10 measured levels of dangling bonds at Si and SiC under SiO₂, HSE06 was 0.58 eV off on average (28% of the gap). That failed our check, as it did no better between like cases than predicting no change. On Si its +1/0 levels were on average 0.31 eV too low (28%), and its 0/−1 levels 0.13 eV too high (12%). On SiC those of a C adatom over a second-layer C, which may not be the measured centre, were 2.01 eV too high (62%). Against 46 measured levels of main-group defects in bulk crystals, placed in the middle of such stacks' channels, HSE06 gave a value for 43, and was 0.13 eV off on average (7% of the gap). That missed our marks, but beat predicting no change between like cases. Against 24 measured levels of transition metals placed likewise, HSE06 was 0.18 eV off on average (13% of the gap). That passed our check. Against 9 measured levels in insulators, which are less surely assigned, HSE06 gave a value for 7, and was 0.54 eV off on average (8% of the insulator's calculated gap), mostly too low. That missed our marks, but beat predicting no change between like cases. Against 36 measured valence offsets at insulators, HSE06 was 0.73 eV off on average (36% of their size), mostly too low. That missed our marks, but beat predicting no change between like cases. HSE06's isotropic hyperfine couplings were a median of 22% from 9 measured ones. That missed our marks, but beat predicting no change between like cases. A 4×4 k-mesh moved r²SCAN's formation energies of seven defects by up to 0.03 eV (about 1%) in a stack on Si that is 12 Å wide, and a Si vacancy's by 0.18 eV (about 5%) in one of 11 Å. The search for forms had one round unless the method says two, and it can miss a lower one, above all in a glass. After one round, a harder search put some charge over 0.1 eV lower in r²SCAN in 18 of 70 random defects, by 0.55 eV on average (19% of those formation energies) and up to 1.3. After two, a third round did so in 8 of 50 others, by 0.47 eV on average (23% of those formation energies) and up to 1.0. A state with fewer than two unpaired electrons had our DFT code's light search for lower electronic states, and its standard one lowered none of 180 such states. In 139 defects, VASP's r²SCAN levels on the same structures differed by 0.02 eV on average (0.8% of the first layer's HSE06 gap).", "notes": ["In HSE06's charge +2 the stack has rebonded well beyond the defect, and an atom over 5 Å away has moved by over 1 Å. Its energy and levels include that rearrangement.", "A cell of twice the area moves HSE06's energy of charge +1 by -0.17 eV, so the values aren't converged to better than that.", "In HSE06's charge +2 the atoms that have moved or rebonded reach nearly or right across the cell, so that form may need its own periodic images. ", "The defect may have further levels in its own layer's wider gap, since a charge whose orbital lies in the bands of amorphous InGaZn₄O₇ can't be kept on it here.", "At a level outside the gap of amorphous InGaZn₄O₇, one of the two charges would in time give its carrier to those bands. It stays at the defect here, since this thin cell's gap is wider or its own atoms hold it."], "conventions": "Edges, levels and orbitals count from each functional's own valence edge of amorphous InGaZn₄O₇, where that layer comes nearest to the defect. A formation energy has the Fermi level there, and exchanges atoms with graphite. A solid element has its r²SCAN structure, a dense k-mesh, and no spin unless it's Cr, Mn, Fe, Co or Ni. Atoms keep their numbers in the clean stack. The near atoms' places count from the defect's centre, with z across the layers. Each is at its periodic image nearest that, so a bond may cross the cell's edge. An IAO charge is an atom's charge in our DFT code's intrinsic atomic orbitals. A distortion includes any shift of whole layers against each other, which so small a cell can exaggerate.", "band_edges_eV": {"HSE06": {"amorphous InGaZn₄O₇": {"valence": 0.0, "conduction": 2.47}, "amorphous Al₂O₃": {"valence": 0.01, "conduction": 5.45}}, "HISS": {"amorphous InGaZn₄O₇": {"valence": 0.0, "conduction": 3.4}, "amorphous Al₂O₃": {"valence": -0.08, "conduction": 6.43}}, "TASK": {"amorphous InGaZn₄O₇": {"valence": 0.0, "conduction": 2.25}, "amorphous Al₂O₃": {"valence": -0.17, "conduction": 5.94}}, "r²SCAN": {"amorphous InGaZn₄O₇": {"valence": 0.0, "conduction": 1.32}, "amorphous Al₂O₃": {"valence": -0.04, "conduction": 4.34}}}, "lowest held charges as the Fermi level rises through the gap of amorphous InGaZn₄O₇": {"HSE06": ["+2"], "HISS": ["+2"], "TASK": ["+2"], "r²SCAN": ["+2"]}, "charge_transition_levels": [{"charges": "+2/+1", "eV": {"HSE06": 4.19, "HISS": 4.81, "TASK": 2.85, "r²SCAN": 3.1}, "against amorphous InGaZn₄O₇": {"over the conduction edge": ["HSE06", "HISS", "TASK", "r²SCAN"]}, "in_HSE06": {"both_charges_can_be_the_lowest": false, "mass_weighted_distortion_angstrom_root_u": 17.9, "note": "The two charges differ in their bonds, so the distortion and any relaxation energy include that rebonding, which may have a barrier.", "from the edges of amorphous InGaZn₄O₇, eV": {"over_valence": 4.19, "under_conduction": -1.71}, "from the edges of amorphous Al₂O₃, eV": {"over_valence": 4.18, "under_conduction": 1.26}}}, {"charges": "+2/0", "eV": {"HSE06": 3.4, "HISS": 4.0, "TASK": 2.42, "r²SCAN": 2.45}, "against amorphous InGaZn₄O₇": {"over the conduction edge": ["HSE06", "HISS", "TASK", "r²SCAN"]}, "in_HSE06": {"both_charges_can_be_the_lowest": true, "mass_weighted_distortion_angstrom_root_u": 17.6, "note": "The two charges differ in their bonds, so the distortion and any relaxation energy include that rebonding, which may have a barrier.", "from the edges of amorphous InGaZn₄O₇, eV": {"over_valence": 3.4, "under_conduction": -0.93}, "from the edges of amorphous Al₂O₃, eV": {"over_valence": 3.39, "under_conduction": 2.04}}}, {"charges": "+1/0", "eV": {"HSE06": 2.62, "HISS": 3.18, "TASK": 2.0, "r²SCAN": 1.8}, "against amorphous InGaZn₄O₇": {"over the conduction edge": ["HSE06", "r²SCAN"], "in the gap": ["HISS", "TASK"]}, "in_HSE06": {"both_charges_can_be_the_lowest": false, "note": "The two charges differ in their bonds, so the distortion and any relaxation energy include that rebonding, which may have a barrier.", "from the edges of amorphous InGaZn₄O₇, eV": {"over_valence": 2.62, "under_conduction": -0.15}, "from the edges of amorphous Al₂O₃, eV": {"over_valence": 2.61, "under_conduction": 2.83}, "at the fixed atoms of charge 0": {"vertical_level_eV": 0.62, "relaxation_energy_eV": 2.01}, "eV in a cell of twice the area": 2.73}}], "U = E(q+1) + E(q−1) − 2E(q), in eV, by q": {"+1": {"HSE06": -1.57, "HISS": -1.63, "TASK": -0.85, "r²SCAN": -1.3}}, "charge_states": [{"charge": "+2", "formation_energy_eV": {"HSE06": -1.34, "HISS": -2.48, "r²SCAN": 0.59}, "in_HSE06": {"net_spin_moment_mu_B": 0, "atoms": [{"atom": "C274", "bonds_angstrom": {"O100": 1.213, "O129": 1.363, "Al169": 1.974}, "bond_angles_degrees": [115.8, 118.1, 123.1], "iao_charge": 0.33}, {"atom": "In21", "bonds_angstrom": {"O139": 2.09, "O131": 2.109, "O120": 2.145, "O224": 2.145, "O108": 2.253}, "iao_charge": 1.15, "iao_charge_in_the_clean_stack": 1.13}, {"atom": "O67", "bonds_angstrom": {"Al189": 1.712, "Zn25": 1.975, "Zn50": 1.976}, "bond_angles_degrees": [105.9, 111.4, 132.6], "iao_charge": -1.14, "iao_charge_in_the_clean_stack": -1.12}, {"atom": "Zn29", "bonds_angstrom": {"O130": 1.921, "O124": 1.965, "O241": 2.052, "O80": 2.224}, "bond_angles_degrees": [78.6, 86.1, 88.8, 99.1, 131.7, 149.7], "iao_charge": 1.5, "iao_charge_in_the_clean_stack": 1.52}, {"atom": "O205", "bonds_angstrom": {"Al169": 1.782, "Al170": 1.811, "Al189": 1.832}, "bond_angles_degrees": [86.4, 115.5, 129.1], "iao_charge": -0.9, "iao_charge_in_the_clean_stack": -1.03}, {"atom": "Zn43", "bonds_angstrom": {"O95": 1.872, "O217": 1.919, "O141": 2.183, "O117": 2.199, "O235": 2.203}, "iao_charge": 1.51, "iao_charge_in_the_clean_stack": 1.5}, {"atom": "O89", "bonds_angstrom": {"Zn50": 1.98, "Zn47": 1.991, "Zn39": 2.009, "Zn37": 2.022}, "bond_angles_degrees": [95.4, 100.1, 106.5, 112.5, 118.3, 120.8], "iao_charge": -1.4, "iao_charge_in_the_clean_stack": -1.41}, {"atom": "Zn60", "bonds_angstrom": {"O93": 1.932, "O110": 1.944, "O79": 1.971, "O253": 2.054}, "bond_angles_degrees": [87.0, 87.0, 109.4, 117.7, 122.8, 123.6], "iao_charge": 1.47, "iao_charge_in_the_clean_stack": 1.47}], "new_bonds_angstrom": {"Zn29–O80": 2.22, "Zn29–O241": 2.05, "Zn43–O235": 2.2, "Zn60–O253": 2.05, "O100–C274": 1.21, "O129–C274": 1.36, "Al169–O205": 1.78, "Al169–C274": 1.97}, "broken_bonds_angstrom": {"In21–O67": 2.84, "Zn29–O205": 3.44, "Zn43–O89": 2.86, "Zn60–O80": 3.25, "O100–Al165": 3.2, "O100–Al169": 2.82, "O129–Al169": 2.84, "Al173–O201": 2.63}, "largest_move_of_a_host_atom_angstrom": {"within 5 Å": 1.05, "beyond": 1.02}, "localised_orbitals": [{"eV": 4.1, "spin": "both", "filling": 0.0, "share_on_the_near_atoms": 0.87, "largest_shares": {"C274": 0.44, "O100": 0.19, "O129": 0.07}}], "included_correction_for_periodic_images_eV": 0.3, "near_atoms_angstrom": {"O129": [0.03, 0.18, -0.23], "C274": [0.99, 0.93, -0.84], "Al156": [0.76, -1.49, 0.06], "Al152": [-1.38, 1.17, 0.54], "O82": [0.89, -1.52, 1.76], "O100": [0.66, 1.65, -1.76], "O238": [-0.26, -2.77, -0.54], "O221": [-2.56, 1.04, -0.76], "O113": [-1.79, 0.67, 2.16], "Al169": [2.65, 1.21, 0.2], "O135": [-0.74, 2.75, 0.76], "O204": [2.09, -1.85, -1.02], "O263": [-1.28, -0.97, -2.52], "O109": [2.0, 1.71, 1.76], "Al193": [-2.85, -0.42, -1.77], "Ga1": [-0.49, -2.53, 2.5], "O68": [-2.04, -2.59, 1.47], "O205": [3.99, 0.45, 1.09], "O120": [0.61, 0.92, 4.07], "Al189": [3.67, 1.68, 2.41], "O124": [3.31, -1.54, 3.84], "O235": [-4.83, 2.19, 0.56], "Al170": [5.5, 0.17, 0.12], "O117": [4.25, 3.22, 1.84], "O130": [-4.82, -2.75, 1.75], "Zn29": [4.5, -2.57, 2.66], "O67": [4.0, 1.41, 4.07], "O139": [1.52, 3.52, 4.53], "O95": [-4.12, 2.65, 3.41], "In21": [1.7, 1.79, 5.7], "Zn43": [-4.64, 3.8, 2.04], "O241": [4.26, -4.37, 1.72], "Zn39": [3.45, 4.87, 2.59], "Zn25": [4.22, -0.24, 5.14], "O141": [-3.83, -5.27, 2.69], "O217": [-5.18, 4.94, 0.59], "O224": [3.04, 0.39, 6.61], "Zn50": [5.3, 2.8, 4.6], "O131": [0.37, 1.98, 7.32], "O89": [4.66, 4.63, 4.18], "O80": [5.49, -3.27, 4.53], "Zn47": [3.32, 4.69, 5.65], "O110": [3.08, -2.91, 6.91], "O108": [2.76, 3.25, 7.05], "Zn37": [-4.78, -5.13, 4.5], "Zn60": [4.65, -3.8, 7.63], "O93": [-4.79, -2.84, 8.25], "O79": [4.71, 5.35, 6.96], "O253": [4.52, -4.59, 9.52]}}, "higher_forms_without_the_electronic_search": {"r²SCAN": [{"eV_higher": 0.25, "net_spin_moment_mu_B": 0, "new_bonds_angstrom": {"Al170–O198": 2.18, "Al190–O199": 1.91, "Al190–O214": 1.92, "Al190–C274": 2.02, "Al193–O236": 1.88, "Al193–O242": 2.1, "O196–C274": 1.35, "O263–C274": 1.26}, "broken_bonds_angstrom": {"Al147–O229": 2.45, "Al176–O199": 3.47, "Al190–O196": 2.97, "Al190–O238": 3.0, "Al190–O263": 2.88, "Al193–O263": 3.83}}, {"eV_higher": 0.45, "net_spin_moment_mu_B": 0, "new_bonds_angstrom": {"Zn29–O80": 2.23, "Zn29–O241": 2.05, "Zn43–O235": 2.18, "O100–C274": 1.23, "O129–C274": 1.39, "Al152–C274": 2.06, "Al169–O205": 1.78}, "broken_bonds_angstrom": {"Zn29–O205": 3.39, "Zn43–O89": 2.9, "O100–Al165": 3.01, "O100–Al169": 2.84, "O129–Al152": 3.05, "Al173–O201": 2.62}}, {"eV_higher": 0.53, "net_spin_moment_mu_B": 0, "new_bonds_angstrom": {"Zn29–O80": 2.18, "Zn29–O241": 2.05, "Zn43–O235": 2.2, "O100–C274": 1.26, "O129–C274": 1.3, "O132–Al156": 1.85, "Al169–O205": 1.8, "Al169–C274": 1.96}, "broken_bonds_angstrom": {"In21–O67": 2.77, "Zn29–O205": 3.45, "Zn43–O89": 2.81, "O100–Al165": 3.23, "O100–Al169": 2.8, "O129–Al156": 2.87, "O129–Al169": 2.78, "O132–Al150": 2.3, "Al173–O201": 2.69, "Al190–O238": 2.71}}, {"eV_higher": 0.62, "net_spin_moment_mu_B": 0, "new_bonds_angstrom": {"Al167–O207": 1.97, "Al195–O231": 2.0, "O244–C274": 1.15}, "broken_bonds_angstrom": {"Al158–O244": 2.32, "Al167–O244": 2.83, "Al178–O231": 2.59, "Al181–O244": 2.56}}, {"eV_higher": 0.7, "net_spin_moment_mu_B": 0, "new_bonds_angstrom": {"Zn29–O242": 2.06, "O70–Al164": 2.05, "O100–C274": 1.27, "O113–Al175": 2.01, "O129–C274": 1.33, "O130–Al145": 2.22, "Al152–C274": 2.02, "Al169–O205": 1.84, "Al175–O214": 2.07}, "broken_bonds_angstrom": {"In19–O113": 2.7, "Zn29–O205": 2.6, "O100–Al151": 2.72, "O100–Al165": 2.89, "O129–Al152": 3.0, "Al173–O201": 2.72, "Al191–O214": 2.77}}, {"eV_higher": 0.93, "net_spin_moment_mu_B": 0, "new_bonds_angstrom": {"Al181–O246": 2.21, "Al193–O236": 1.85, "O244–C274": 1.31, "O263–C274": 1.4}, "broken_bonds_angstrom": {"Al181–O244": 2.57, "Al193–O263": 3.22}}, {"eV_higher": 1.09, "net_spin_moment_mu_B": 0, "new_bonds_angstrom": {"O70–Al164": 2.02, "O100–C274": 1.26, "O135–Al169": 1.89, "Al165–O198": 2.06, "O225–C274": 1.42}, "broken_bonds_angstrom": {"In20–O135": 2.61, "O100–Al165": 3.06, "O100–Al169": 2.33, "Al151–O225": 2.66, "Al184–O198": 2.7}}, {"eV_higher": 1.27, "net_spin_moment_mu_B": 0, "new_bonds_angstrom": {"Zn29–O80": 2.25, "Zn29–O241": 2.05, "Zn43–O235": 2.21, "O70–Al164": 2.06, "O100–C274": 1.15, "Al169–O205": 1.86}, "broken_bonds_angstrom": {"In21–O67": 2.77, "Zn29–O205": 3.43, "Zn43–O89": 2.81, "O100–Al165": 3.41, "O100–Al169": 2.87, "Al173–O201": 2.62}}, {"eV_higher": 1.57, "net_spin_moment_mu_B": 0, "new_bonds_angstrom": {"O100–C274": 1.28, "O129–C274": 1.36, "Al151–C274": 2.26, "Al152–O223": 2.08, "Al169–O205": 1.94, "Al170–O198": 2.16}, "broken_bonds_angstrom": {"O100–Al151": 2.94, "O129–Al152": 3.81}}, {"eV_higher": 2.14, "net_spin_moment_mu_B": 0, "new_bonds_angstrom": {"O129–C274": 1.13, "O132–Al156": 1.78, "Al152–C274": 2.16}, "broken_bonds_angstrom": {"O129–Al152": 3.15, "O129–Al156": 2.8, "Al190–O238": 2.67}}]}}, {"charge": "+1", "formation_energy_eV": {"HSE06": 2.85, "HISS": 2.33, "r²SCAN": 3.69}, "in_HSE06": {"net_spin_moment_mu_B": 1, "atoms": [{"atom": "C274", "bonds_angstrom": {"O129": 1.216, "Al152": 2.019}, "bond_angles_degrees": [137.5], "iao_charge": 0.1}, {"atom": "O129", "bonds_angstrom": {"C274": 1.216, "Al169": 1.872}, "bond_angles_degrees": [115.2], "iao_charge": -0.32, "iao_charge_in_the_clean_stack": -0.89}, {"atom": "Al152", "bonds_angstrom": {"O135": 1.743, "O221": 1.756, "O113": 1.757, "C274": 2.019}, "bond_angles_degrees": [95.8, 101.8, 108.7, 109.2, 116.1, 124.6], "iao_charge": 1.17, "iao_charge_in_the_clean_stack": 1.29}, {"atom": "Al156", "bonds_angstrom": {"O82": 1.697, "O204": 1.726, "O238": 1.792, "O132": 1.852}, "bond_angles_degrees": [84.2, 85.0, 95.5, 111.9, 113.2, 148.1], "iao_charge": 1.31, "iao_charge_in_the_clean_stack": 1.35}], "new_bonds_angstrom": {"O129–C274": 1.22, "O132–Al156": 1.85, "Al152–C274": 2.02}, "broken_bonds_angstrom": {"O129–Al152": 3.03, "O129–Al156": 2.41}, "largest_move_of_a_host_atom_angstrom": {"within 5 Å": 1.12, "beyond": 0.22}, "hirshfeld_spins": {"C274": 0.59, "O129": 0.18}, "hyperfine_couplings_MHz": [{"atom": "C274", "isotope": "C-13", "isotropic": 152.6, "principal_values": [76.1, 81.2, 300.6]}, {"atom": "Al152", "isotope": "Al-27", "isotropic": 101.3, "principal_values": [91.1, 92.2, 120.5]}, {"atom": "O129", "isotope": "O-17", "isotropic": -40.6, "principal_values": [-104.3, -13.2, -4.2]}, {"atom": "Al169", "isotope": "Al-27", "isotropic": 62.0, "principal_values": [56.9, 57.5, 71.7]}], "localised_orbitals": [{"eV": 0.98, "spin": "up", "filling": 1.0, "share_on_the_near_atoms": 0.97, "largest_shares": {"C274": 0.56, "O129": 0.2}}, {"eV": 4.15, "spin": "up", "filling": 0.0, "share_on_the_near_atoms": 0.76, "largest_shares": {"C274": 0.47, "O129": 0.16}}, {"eV": 4.52, "spin": "down", "filling": 0.0, "share_on_the_near_atoms": 0.81, "largest_shares": {"C274": 0.49, "O129": 0.14}}, {"eV": 4.55, "spin": "down", "filling": 0.0, "share_on_the_near_atoms": 0.75, "largest_shares": {"C274": 0.46, "O129": 0.14}}], "included_correction_for_periodic_images_eV": 0.1, "near_atoms_angstrom": {"C274": [-0.01, -0.01, -0.01], "O129": [1.14, -0.01, -0.4], "Al152": [-1.38, 1.35, 0.59], "Al169": [2.04, 1.62, -0.22], "O82": [0.96, -1.62, 1.85], "Al156": [1.29, -2.3, 0.33], "O221": [-2.49, 1.09, -0.75], "O263": [-1.23, -1.0, -2.4], "O109": [1.93, 1.71, 1.54], "O238": [-0.19, -2.97, -0.43], "O135": [-0.63, 2.93, 0.66], "O113": [-1.76, 1.06, 2.28], "O100": [1.22, 2.51, -1.44], "O204": [2.22, -2.28, -1.11], "Al193": [-2.9, -0.39, -1.7], "Ga1": [-0.56, -2.51, 2.55], "O68": [-2.09, -2.59, 1.52], "O132": [1.84, -4.07, 0.43]}}, "change of HSE06's formation energy in a cell of twice the area, eV": -0.17, "higher_forms_without_the_electronic_search": {"HSE06": [{"eV_higher": 0.22, "net_spin_moment_mu_B": 1, "new_bonds_angstrom": {"Al183–C274": 2.01, "Al190–C274": 2.05, "Al193–O236": 1.85, "O263–C274": 1.17}, "broken_bonds_angstrom": {"Al183–O263": 2.75, "Al190–O263": 2.9, "Al193–O263": 3.89}}], "r²SCAN": [{"eV_higher": 0.19, "net_spin_moment_mu_B": 1, "new_bonds_angstrom": {"Al183–C274": 2.01, "Al190–C274": 2.04, "Al193–O236": 1.85, "O263–C274": 1.18}, "broken_bonds_angstrom": {"Al183–O263": 2.76, "Al190–O263": 2.91, "Al193–O263": 3.89}}, {"eV_higher": 0.38, "net_spin_moment_mu_B": 1, "new_bonds_angstrom": {"Al193–O236": 1.85, "O263–C274": 1.3}, "broken_bonds_angstrom": {"Al193–O263": 2.89}}, {"eV_higher": 0.5, "net_spin_moment_mu_B": 1, "new_bonds_angstrom": {"O129–C274": 1.18, "O132–Al156": 1.86, "Al150–O254": 2.13, "Al152–C274": 2.13, "Al169–C274": 2.06}, "broken_bonds_angstrom": {"O129–Al152": 2.77, "O129–Al169": 3.06, "Al190–O238": 2.82}}]}}, {"charge": "0", "formation_energy_eV": {"HSE06": 5.47, "HISS": 5.51, "r²SCAN": 5.49}, "in_HSE06": {"net_spin_moment_mu_B": 0, "atoms": [{"atom": "C274", "bonds_angstrom": {"O129": 1.309, "Al156": 1.915, "Al152": 1.968}, "bond_angles_degrees": [71.5, 129.2, 155.2], "iao_charge": -0.23}, {"atom": "O129", "bonds_angstrom": {"C274": 1.309, "Al169": 1.774, "Al156": 1.947}, "bond_angles_degrees": [68.9, 120.7, 158.7], "iao_charge": -0.44, "iao_charge_in_the_clean_stack": -0.89}, {"atom": "Al152", "bonds_angstrom": {"O135": 1.745, "O221": 1.773, "O113": 1.787, "C274": 1.968}, "bond_angles_degrees": [98.3, 99.5, 108.5, 113.1, 116.6, 121.3], "iao_charge": 1.16, "iao_charge_in_the_clean_stack": 1.29}], "new_bonds_angstrom": {"O129–C274": 1.31, "Al152–C274": 1.97, "Al156–C274": 1.91}, "broken_bonds_angstrom": {"O129–Al152": 2.97}, "largest_move_of_a_host_atom_angstrom": {"within 5 Å": 0.88, "beyond": 0.17}, "localised_orbitals": [{"eV": 1.4, "spin": "both", "filling": 1.0, "share_on_the_near_atoms": 0.97, "largest_shares": {"C274": 0.49, "O129": 0.18, "Al156": 0.08}}, {"eV": 4.65, "spin": "both", "filling": 0.0, "share_on_the_near_atoms": 0.63, "largest_shares": {"C274": 0.39, "O129": 0.12}}], "included_correction_for_periodic_images_eV": 0.0, "near_atoms_angstrom": {"C274": [0.0, 0.0, 0.0], "O129": [1.25, 0.16, -0.33], "Al156": [0.86, -1.71, 0.04], "Al152": [-1.32, 1.35, 0.55], "O82": [1.01, -1.71, 1.79], "Al169": [2.03, 1.75, -0.19], "O221": [-2.51, 1.09, -0.74], "O263": [-1.21, -1.01, -2.38], "O238": [-0.26, -2.98, -0.52], "O113": [-1.74, 1.06, 2.26], "O109": [1.94, 1.81, 1.58], "O135": [-0.65, 2.95, 0.69], "O100": [1.2, 2.57, -1.47], "O204": [2.11, -2.18, -1.11], "Al193": [-2.86, -0.41, -1.68], "Ga1": [-0.5, -2.54, 2.48], "O68": [-2.09, -2.61, 1.52]}}, "change of HSE06's formation energy in a cell of twice the area, eV": -0.06, "higher_forms_without_the_electronic_search": {"HSE06": [{"eV_higher": 0.42, "net_spin_moment_mu_B": 2, "new_bonds_angstrom": {"O129–C274": 1.34, "Al152–C274": 1.89}, "broken_bonds_angstrom": {"O129–Al152": 3.09}}], "r²SCAN": [{"eV_higher": 0.26, "net_spin_moment_mu_B": 2, "new_bonds_angstrom": {"O129–C274": 1.35, "Al152–C274": 1.9}, "broken_bonds_angstrom": {"O129–Al152": 3.1}}, {"eV_higher": 0.67, "net_spin_moment_mu_B": 0, "new_bonds_angstrom": {"Al156–O263": 1.93, "Al183–C274": 1.92, "Al190–C274": 1.94, "Al193–O236": 1.86, "O263–C274": 1.25}, "broken_bonds_angstrom": {"Al183–O263": 2.78, "Al190–O263": 2.8, "Al193–O263": 3.53}}]}}], "charges_tried_and_not_held": {"r²SCAN": {"−1": "an electron lay in the stack's own empty states, wholly or in part"}}, "agreement_of_the_functionals": {"formation_energies_of_one_sign": "2 of 3"}, "run_times": ["r²SCAN relaxation in our DFT code, 11 runs (273 to 274 atoms): 41 to 414 s each on 16 vCPUs (AMD EPYC, AMD EPYC 9755, Intel Xeon, Intel Xeon 6975P-C).", "search of the defect's forms with the learned potential PET-MAD, 2 runs (274 atoms): 522 to 636 s each on 16 vCPUs (AMD EPYC).", "r²SCAN single point with a search for lower states in our DFT code (273 atoms): 156 s on 16 vCPUs (AMD EPYC).", "r²SCAN rough single points on the proposed forms in our DFT code, 7 runs (274 atoms): 148 to 233 s each on 16 vCPUs (AMD EPYC, AMD EPYC 9755, Intel Xeon).", "r²SCAN relaxation in our DFT code, 21 runs (273 to 274 atoms): 12 to 30 s each on one H100.", "relaxations with a learned potential, and not DFT, 6 runs (274 atoms): 7 to 29 s each on one shared H100.", "r²SCAN single point with a search for lower states in our DFT code, 3 runs (274 atoms): 13 to 40 s each on one H100.", "HSE06 relaxation in our DFT code (273 atoms): 400 s on 16 vCPUs (AMD EPYC).", "HSE06 single point with a search for lower states in our DFT code (273 atoms): 607 s on 32 vCPUs (AMD EPYC).", "HSE06 relaxation in our DFT code, 9 runs (274 to 547 atoms): 20 to 103 s each on one H100.", "HSE06 single point with a search for lower states in our DFT code, 5 runs (274 atoms): 39 to 140 s each on one H100.", "HISS single point with a search for lower states in our DFT code, 3 runs (274 atoms): 55 to 82 s each on one H100.", "HISS single point with a search for lower states in our DFT code (273 atoms): 625 s on 32 vCPUs (AMD EPYC).", "TASK single point with a search for lower states in our DFT code, 3 runs (274 atoms): 14 to 20 s each on one H100.", "TASK single point with a search for lower states in our DFT code (273 atoms): 135 s on 16 vCPUs (AMD EPYC).", "HSE06 relaxation in our DFT code (546 atoms): 30 s on one H200."]}